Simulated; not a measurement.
{"material": "amorphous SiO₂/largely crystalline HfO₂ with an oxide layer of Ti", "family": "dipole layers between amorphous silica and largely crystalline hafnia", "design": {"dopant": "Ti", "codopant": null, "share": 50}, "added_cations_1e14_per_cm2": {"Ti": 7.26}, "method": "Learned potentials made this structure. NEP89 quenched the two films, and PET-MAD relaxed them, and then, with every mass set to 25 u, melted the middle of the stack at 5000 K, held it at 3200 K for 4.5 ps, cooled it to 1400 K in 9 ps and then to 100 K, and relaxed it. r²SCAN at 500 eV (PAW, Γ point, dipole correction) then relaxed it for up to 12 steps, towards 0.12 eV/Å. Atoms tagged 0 stayed where the potentials put them, and those tagged 2 moved as one body. The undoped stacks' and crystalline oxides' values were calculated beforehand in the DFT code, with the same PAW files. A threshold shift is the vacuum step of a blank, which is the same stack with a layer of HfO₂, less this stack's.", "check_against_measurements": "This method missed its check: for six elements, differences between mean shifts were 0.32 V off, where 0.25 was allowed and predicting no change gives 0.44. That supports a large change's direction, and not its size. The other quantities are unchecked. Measured with Ti alone, in other stacks: about +0.25 V for 1 nm of its oxide (Maeng et al., Applied Physics Letters 96, 082905, 2010).", "limits": "There is no silicon channel, gate metal or fixed charge, and the layer was put at the interface by hand. The potentials have no explicit long-range electrostatics. PET-MAD's energies favour large dipoles more than r²SCAN's do, so it probably exaggerates differences between layers. The slab's free faces can set its gap. The melt's height is fixed by an assumed volume for each oxide, which the added thickness mostly repeats.", "note": "This is one small glass. Its step scatters from glass to glass by 0.6 to 1.2 V, depending on the layer, so only the mean of many is a prediction. A state's shares are as the DFT code divides it among the atoms, and another division would give other shares.", "zero_of_the_shifts": "The blank only adds HfO₂ to HfO₂, which should shift nothing, yet its vacuum step lies 0.26 ± 0.05 V from that of the stack with no layer, for an unknown cause. So the zero of these shifts is unsure by about that much, and those from the blank were mostly more negative than the measured ones. This layer's mean shift is negative from the blank and positive from the stack with no layer, so the calculation doesn't show which way it moves a threshold.", "threshold_shift_of_all_cells_V": {"mean": -0.029, "standard_error": 0.062, "cells": 127, "mean_from_the_stack_with_no_layer": 0.234}, "r2SCAN": {"vacuum_step_hafnia_less_silica_eV": -2.038, "slab_gap_eV": 3.229, "highest_filled_state_shares": {"O": 0.96, "Si": 0.02, "Hf": 0.01, "Ti": 0.01}, "lowest_empty_state_shares": {"O": 0.23, "Si": 0.0, "Hf": 0.02, "Ti": 0.75}, "threshold_shift_V": 0.669, "largest_force_left_eV_per_angstrom": 0.074, "dopants": {"Ti": {"effective_coordination_number": 4.38, "oxygen_bond_angstrom": 1.874, "share_of_its_oxygens_on_Si": 0.32, "share_of_its_oxygens_on_Hf": 0.57}}, "Si_O_Si_bridges": 41, "oxygens_on_one_Si": 14, "O_O_bonds": 0}, "structure_from_the_learned_potentials": {"cell_angstrom": [10.5, 10.5, 29.0], "elements": "O O Si O O O O Si Si O O Si O O O Si O O Si Si Si O O Si O O O Si O O Si Si O O O O O Si Si O O O Si Si O O Si O O Si O O O O O O O O O Si O Si Si O O O O Si Si O O Si Hf O O O Hf Hf O O O Hf O Hf O Hf Hf O O Hf Hf O O O O Hf O O O O Hf Hf O Hf Hf O O O O O O O O O Hf Hf Hf Hf O O O O O Hf O O Hf O O O O Hf O O O Hf Hf O O O Hf O O O O O Ti Ti O O O O O O Ti Ti Ti O O O Ti O O O O Ti O Ti", "tags": "100010111010110001101101111100110011101101010001000101011110010100001000112212121111212222222122211212122112112211121222122111111112122211221221111111111111111111111111", "positions_angstrom": [[9.903, 3.283, 9.89], [0.514, 7.755, 8.129], [7.578, 5.099, 6.167], [5.448, 2.96, 7.521], [0.012, 9.173, 19.247], [6.96, 9.418, 5.95], [9.084, 8.196, 11.718], [9.018, 4.541, 10.412], [2.543, 0.606, 9.479], [1.35, 4.02, 5.583], [1.52, 3.065, 16.103], [0.034, 3.964, 6.567], [1.287, 1.592, 9.42], [2.306, 6.696, 14.975], [3.249, 5.728, 5.813], [6.077, 6.374, 8.421], [7.47, 6.648, 5.593], [9.751, 5.881, 9.787], [10.244, 1.718, 9.872], [3.808, 7.034, 6.577], [6.025, 4.607, 10.456], [7.498, 4.092, 9.975], [5.039, 7.69, 5.748], [10.093, 0.414, 12.758], [0.97, 7.084, 12.035], [7.473, 9.92, 10.648], [2.299, 5.323, 17.294], [2.884, 4.115, 13.121], [6.71, 7.757, 7.854], [0.316, 5.029, 7.758], [6.224, 0.138, 9.897], [1.62, 5.255, 18.75], [4.504, 6.445, 7.951], [2.979, 3.756, 7.654], [8.864, 4.612, 12.044], [2.747, 0.089, 10.984], [9.994, 7.737, 14.121], [4.164, 3.02, 8.478], [10.425, 8.121, 12.641], [8.564, 10.413, 13.03], [4.05, 3.232, 5.33], [1.9, 6.282, 9.754], [5.555, 2.891, 5.915], [7.897, 9.255, 12.055], [9.461, 0.794, 8.761], [3.743, 1.508, 8.886], [9.966, 0.881, 7.231], [4.985, 9.584, 10.109], [0.534, 10.145, 6.919], [2.902, 4.169, 6.063], [2.411, 9.718, 8.658], [6.03, 6.18, 9.996], [6.595, 4.036, 5.403], [10.046, 1.173, 11.352], [0.008, 2.388, 6.955], [5.834, 1.44, 10.886], [3.944, 1.467, 15.054], [2.941, 5.376, 12.079], [3.364, 7.981, 11.456], [0.559, 6.25, 8.769], [9.084, 4.483, 6.001], [3.929, 9.522, 11.366], [1.488, 8.949, 7.573], [4.741, 3.867, 9.761], [8.576, 0.774, 6.421], [6.12, 1.372, 5.74], [6.996, 5.216, 7.702], [7.029, 0.372, 6.676], [2.342, 6.686, 11.301], [2.605, 8.134, 6.687], [6.599, 0.377, 8.3], [6.583, 7.89, 6.229], [1.597, 8.924, 17.971], [5.449, 9.092, 19.462], [6.444, 5.391, 23.662], [1.525, 0.143, 21.856], [4.949, 3.123, 15.708], [2.636, 8.89, 22.138], [3.625, 4.316, 14.599], [9.301, 3.641, 21.657], [10.355, 1.61, 19.03], [9.408, 7.087, 15.828], [2.888, 1.928, 19.956], [9.34, 3.403, 19.605], [4.001, 1.893, 23.626], [4.447, 7.371, 19.418], [0.049, 0.139, 23.243], [4.055, 0.143, 21.662], [9.25, 1.892, 23.617], [2.638, 1.892, 22.147], [7.886, 5.39, 22.134], [9.248, 5.395, 23.613], [6.445, 8.886, 23.662], [8.121, 8.776, 20.062], [1.192, 1.891, 23.67], [5.3, 0.137, 23.247], [4.052, 3.64, 21.663], [2.868, 8.937, 19.862], [0.143, 1.436, 13.889], [6.771, 3.638, 21.855], [4.324, 3.475, 19.512], [5.299, 7.137, 23.24], [8.56, 6.657, 17.778], [5.299, 3.638, 23.248], [7.887, 1.889, 22.14], [6.015, 2.708, 13.719], [1.894, 0.46, 17.521], [1.522, 3.64, 21.856], [2.814, 5.205, 19.88], [5.969, 4.653, 12.052], [9.299, 7.139, 21.651], [6.772, 0.139, 21.852], [7.837, 10.364, 17.926], [5.087, 9.167, 15.679], [6.327, 9.23, 17.456], [0.047, 3.64, 23.245], [6.97, 5.434, 18.11], [2.636, 5.392, 22.14], [1.191, 5.393, 23.664], [9.303, 0.144, 21.655], [0.744, 6.553, 19.118], [4.05, 7.138, 21.656], [6.444, 1.887, 23.666], [4.232, 0.372, 19.615], [5.431, 5.294, 19.435], [5.456, 1.892, 19.744], [8.998, 0.08, 19.483], [6.619, 4.401, 16.26], [0.686, 3.9, 18.73], [7.583, 8.323, 15.91], [8.676, 3.337, 14.63], [0.047, 7.14, 23.237], [8.339, 5.388, 19.95], [1.518, 7.141, 21.845], [4.002, 8.888, 23.612], [7.886, 8.889, 22.132], [7.426, 4.458, 13.377], [5.93, 7.226, 17.887], [6.77, 7.14, 21.845], [1.193, 8.887, 23.662], [9.423, 7.308, 19.505], [9.251, 8.891, 23.608], [4.0, 5.393, 23.618], [8.147, 1.877, 20.109], [0.214, 8.09, 16.864], [9.82, 2.091, 16.497], [7.928, 2.854, 16.351], [6.52, 7.7, 14.523], [2.529, 9.189, 15.827], [7.632, 6.204, 14.34], [6.718, 8.536, 12.907], [3.499, 2.78, 12.416], [4.223, 3.303, 17.533], [3.314, 7.642, 17.716], [0.048, 2.951, 14.808], [3.609, 7.611, 15.799], [1.754, 5.072, 15.569], [1.326, 4.013, 13.727], [4.562, 10.332, 12.663], [4.686, 0.147, 17.629], [0.906, 2.038, 17.546], [8.13, 3.658, 18.059], [0.566, 9.626, 12.685], [6.574, 1.82, 16.227], [10.436, 5.257, 15.69], [3.776, 0.019, 16.04], [4.992, 6.8, 14.896], [4.98, 1.683, 12.536]]}, "structure_after_r2SCAN": {"cell_angstrom": [10.5, 10.5, 29.0], "elements": "O O Si O O O O Si Si O O Si O O O Si O O Si Si Si O O Si O O O Si O O Si Si O O O O O Si Si O O O Si Si O O Si O O Si O O O O O O O O O Si O Si Si O O O O Si Si O O Si Hf O O O Hf Hf O O O Hf O Hf O Hf Hf O O Hf Hf O O O O Hf O O O O Hf Hf O Hf Hf O O O O O O O O O Hf Hf Hf Hf O O O O O Hf O O Hf O O O O Hf O O O Hf Hf O O O Hf O O O O O Ti Ti O O O O O O Ti Ti Ti O O O Ti O O O O Ti O Ti", "tags": "100010111010110001101101111100110011101101010001000101011110010100001000112212121111212222222122211212122112112211121222122111111112122211221221111111111111111111111111", "positions_angstrom": [[9.971, 3.257, 9.789], [0.514, 7.755, 8.129], [7.578, 5.099, 6.167], [5.448, 2.96, 7.521], [0.212, 8.635, 18.915], [6.96, 9.418, 5.95], [9.171, 7.85, 11.52], [9.079, 4.484, 10.362], [2.612, 0.556, 9.537], [1.35, 4.02, 5.583], [1.646, 2.638, 15.787], [0.034, 3.964, 6.567], [1.311, 1.475, 9.646], [2.464, 6.287, 14.692], [3.249, 5.728, 5.813], [6.077, 6.374, 8.421], [7.47, 6.648, 5.593], [9.78, 5.855, 9.786], [10.237, 1.684, 9.89], [3.808, 7.034, 6.577], [6.074, 4.581, 10.445], [7.546, 4.069, 9.946], [5.039, 7.69, 5.748], [10.1, 0.158, 12.551], [1.1, 6.818, 11.952], [7.562, 9.624, 10.495], [2.431, 4.882, 16.998], [2.99, 3.805, 12.832], [6.71, 7.757, 7.854], [0.316, 5.029, 7.758], [6.301, -0.091, 9.836], [1.774, 4.712, 18.449], [4.504, 6.445, 7.951], [2.979, 3.756, 7.654], [8.996, 4.432, 11.991], [2.981, -0.047, 10.984], [10.178, 7.648, 13.936], [4.164, 3.02, 8.478], [10.532, 7.901, 12.407], [8.632, 10.032, 12.89], [4.05, 3.232, 5.33], [1.963, 6.183, 9.627], [5.555, 2.891, 5.915], [7.989, 8.901, 11.866], [9.461, 0.794, 8.761], [3.743, 1.508, 8.886], [9.966, 0.881, 7.231], [5.076, 9.334, 9.99], [0.534, 10.145, 6.919], [2.902, 4.169, 6.063], [2.411, 9.718, 8.658], [6.052, 6.156, 9.995], [6.595, 4.036, 5.403], [9.828, 1.187, 11.35], [0.008, 2.388, 6.955], [5.916, 1.144, 10.87], [4.17, 1.131, 14.55], [3.055, 5.116, 11.865], [3.462, 7.745, 11.343], [0.559, 6.25, 8.769], [9.084, 4.483, 6.001], [4.066, 9.26, 11.28], [1.488, 8.949, 7.573], [4.788, 3.834, 9.765], [8.576, 0.774, 6.421], [6.12, 1.372, 5.74], [6.996, 5.216, 7.702], [7.029, 0.372, 6.676], [2.45, 6.464, 11.168], [2.605, 8.134, 6.687], [6.599, 0.377, 8.3], [6.583, 7.89, 6.229], [1.824, 8.487, 17.664], [5.639, 8.631, 19.109], [6.629, 4.859, 23.288], [1.71, -0.389, 21.482], [5.075, 2.762, 15.39], [2.821, 8.358, 21.764], [3.701, 3.958, 14.336], [9.487, 3.11, 21.284], [10.54, 1.121, 18.762], [9.636, 6.666, 15.504], [3.09, 1.407, 19.596], [9.481, 2.887, 19.238], [4.187, 1.361, 23.253], [4.664, 6.882, 19.028], [0.235, -0.392, 22.87], [4.24, -0.388, 21.288], [9.436, 1.361, 23.244], [2.824, 1.361, 21.773], [8.071, 4.858, 21.76], [9.434, 4.864, 23.24], [6.631, 8.354, 23.289], [8.294, 8.267, 19.671], [1.378, 1.359, 23.296], [5.486, -0.394, 22.873], [4.238, 3.108, 21.289], [3.064, 8.402, 19.496], [0.296, 1.013, 13.734], [6.957, 3.107, 21.482], [4.519, 2.97, 19.158], [5.484, 6.606, 22.867], [8.791, 6.125, 17.412], [5.485, 3.107, 22.874], [8.073, 1.358, 21.766], [6.136, 2.449, 13.467], [1.87, -0.044, 17.22], [1.708, 3.109, 21.483], [2.996, 4.638, 19.536], [6.076, 4.606, 12.045], [9.485, 6.608, 21.277], [6.957, -0.392, 21.479], [8.051, 9.979, 17.584], [5.56, 8.709, 15.266], [6.585, 8.79, 17.154], [0.232, 3.109, 22.872], [7.168, 4.95, 17.742], [2.821, 4.861, 21.767], [1.377, 4.862, 23.29], [9.489, -0.387, 21.282], [0.885, 5.95, 18.915], [4.235, 6.606, 21.283], [6.63, 1.355, 23.293], [4.427, -0.126, 19.216], [5.602, 4.796, 19.04], [5.653, 1.371, 19.307], [9.225, -0.427, 19.144], [6.763, 3.933, 15.89], [0.849, 3.363, 18.39], [7.877, 7.935, 15.691], [8.78, 2.85, 14.37], [0.232, 6.608, 22.864], [8.477, 4.877, 19.586], [1.704, 6.609, 21.472], [4.187, 8.357, 23.239], [8.071, 8.358, 21.759], [7.55, 4.143, 13.273], [6.191, 6.773, 17.579], [6.955, 6.608, 21.471], [1.379, 8.356, 23.289], [9.611, 6.79, 19.145], [9.436, 8.36, 23.234], [4.186, 4.862, 23.244], [8.31, 1.356, 19.745], [0.551, 7.509, 16.585], [9.931, 1.637, 16.224], [8.043, 2.28, 16.035], [6.759, 7.311, 14.319], [2.927, 8.857, 15.362], [7.94, 5.84, 14.261], [6.846, 8.096, 12.686], [3.623, 2.503, 12.127], [4.324, 2.822, 17.2], [3.563, 7.181, 17.314], [0.186, 2.59, 14.538], [3.814, 7.168, 15.419], [1.915, 4.641, 15.28], [1.439, 3.625, 13.404], [4.722, 9.903, 12.643], [4.77, -0.403, 17.182], [1.016, 1.551, 17.219], [8.235, 3.136, 17.712], [0.595, 9.427, 12.2], [6.615, 1.321, 15.889], [10.584, 4.801, 15.307], [4.286, -0.465, 15.392], [5.239, 6.322, 14.658], [5.015, 1.349, 12.473]]}, "run_times": ["melt and quench of 2 cells with the learned potential PET-MAD, 64 runs (168 atoms): 2,288 to 5,323 s each on 4 vCPUs (AMD EPYC, Intel Xeon).", "r²SCAN relaxation, 128 runs (168 atoms): 71 to 881 s each on 16 vCPUs (AMD EPYC, Intel Xeon).", "HSE06 single point, 4 runs (168 atoms): 429 to 846 s each on 16 vCPUs (AMD EPYC, Intel Xeon)."]}